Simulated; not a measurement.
{"formula": "KFe(CO3)2", "space_group": "R-3", "property": "effective masses", "method": {"name": "r²SCAN+U without spin–orbit coupling or phonons, as the bare bands' conductivity masses, averaged over each edge's carriers at 300 K", "program": "The DFT code and BoltzTraP2 26.3.1"}, "notes": ["A carrier's mass is the harmonic mean over directions.", "The distance to the next band is the least at one k-point, among the states within 0.1 eV of the edge.", "The masses are averaged over magnetic domains.", "The moments are held in their order, which a real crystal may have lost at 300 K. Another order, even of nearly the same energy, can halve or double a heavy mass.", "Values are capped at 50 mₑ. A heavier mass is only rough, and the interpolation's noise can make it far too light.", "These masses can depend strongly on the U, and with the same U two codes differed by a quarter in one of our tests. Real carriers in such a crystal may hop as small polarons, which are left out.", "The remaining notes are on the crystal's structure and ground state.", "A non-collinear magnetic order, of which none was calculated, may be lower.", "In our tests on oxides, the gap in r²SCAN with a U missed measured ones by 0.5 eV on average, and was about as often too wide as too narrow.", "r²SCAN+U can choose the wrong magnetic order, or give one to a crystal that really has none."], "caution": "Some of these results are doubtful; see the notes after them.", "values": {"electron_mass_mₑ": 8.0, "electron_masses_by_direction_mₑ": {"in the ab plane": 5.4, "along c": "over 50"}, "electron_density_of_states_mass_mₑ": 14, "effective_density_of_conduction_states_at_300_K_per_cm3": 1.4e+21, "distance_to_the_next_conduction_band_of_its_spin_eV": 0.03, "hole_mass_mₑ": 4.7, "hole_masses_by_direction_mₑ": {"in the ab plane": 3.1, "along c": "over 50"}, "hole_density_of_states_mass_mₑ": 7.6, "effective_density_of_valence_states_at_300_K_per_cm3": 5.2e+20, "distance_to_the_next_valence_band_of_its_spin_eV": 0.06}, "structure": {"cell": {"a": 4.845, "c": 18.02}, "sites": [["K", "3a", 0, 0, 0], ["Fe", "3b", 0, 0, 0.5], ["C", "6c", 0, 0, 0.2294], ["O", "18f", 0.0455, 0.4331, 0.8979]], "relaxed_in": "r²SCAN+U (U = 2.5 eV on Fe)", "starting_structure": "a calculated one from the Alexandria database"}, "ground_state": {"method": "r²SCAN+U", "program": "dft", "energy_above_hull_meV_per_atom": 0, "magnetic_order": "antiferromagnetic"}, "notes_on_the_results": {"notes": ["Electrons: 5.37 mₑ in the ab plane and 1600 along c, with a harmonic mean of 8.05. Their density-of-states mass, with all bands and valleys, is 14.4 mₑ. At the edge's own wavevector, the next band of its spin lies 0.08 eV higher. Among the states within 0.1 eV of the edge, that vertical distance falls to about 0.03 eV.", "Holes: 3.14 mₑ in the ab plane and 200 along c, with a harmonic mean of 4.67. Their density-of-states mass, with all bands and valleys, is 7.56 mₑ. At the edge's own wavevector, the next band of its spin lies 0.13 eV lower. Among the states within 0.1 eV of the edge, that vertical distance falls to about 0.06 eV.", "The magnetic cell is twice as large as the crystal's primitive cell. That folds the bands, so the next band can be the same one, brought from another wavevector."], "on_the_method": {"known_error": "We have no test on magnets or on bands as narrow as its electrons' and holes', whose masses depend strongly on the functional and the U, and whose real carriers often hop as small polarons."}}, "run_times": {"this_property": ["r²SCAN+U single point with band energies, 4 runs (20 atoms, 196 k-points, spin-polarised): from 55 s (bands at 127 k-points) to 77 s (bands at 298 k-points) on 16 vCPUs (Intel Xeon), summing to 4.4 min.", "BoltzTraP2, band interpolation and Boltzmann transport (20 atoms, 14 bands, 385 irreducible k-points): 7 s on 4 vCPUs (AMD EPYC).", "Together these used 71 vCPU-minutes."]}}